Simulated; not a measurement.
{"formula": "YOF", "space_group": "R-3m", "property": "point defect", "of": {"defect": "interstitial W"}, "method": {"name": "HSE06 supercell at one k-point, with the atoms relaxed from where r²SCAN left them after a search in PBEsol, and corrected for its size, with r²SCAN's changes of energy in a larger supercell of 132 atoms", "program": "VASP 6.6.1, with our DFT code for the band gap and the permittivities, and pydefect 0.10.1 for the correction", "known_error": "Twelve levels of V to Ni in five semiconductors, none an oxide or halide, lay 0.2 eV too near the valence band on average and up to 0.75; those tests had no larger supercell, no relaxation in the hybrid and no 4d or 5d guest. This method failed a later check on impurities of many sorts, though it would have passed without the cases in Ge. It missed 11 of 52 measured levels, and we allowed at most a fifth. With each missed one put at a band edge, it was off by 17% of the gap on average, and a guess of mid-gap by 24%. That leaves out 54 more, which it hadn't settled or hadn't been run for. Of the 33 in hosts other than Ge it missed 2, and was off by 9%, against that guess's 24%."}, "notes": ["Charges from +6 to 0 were calculated, in a supercell of 66 atoms whose images lie 10.0 Å apart. There, at one mean-value k-point, away from Γ, VASP relaxed 22 defect structures with PBEsol, and then, with r²SCAN, the best at each charge that the defect held. A relaxation stops, often at its first step in the second functional, once it is predicted to gain under 4 meV more in the first or 8 meV in the second, and that gain is counted. One that runs out of steps may have up to 50 meV left. The size correction (after Kumagai and Oba) uses a static permittivity of 11.7 to 12.5 by axis.", "Each charge's spin was chosen at a k-point that splits degenerate levels, and in PBEsol unless another came close there, so a higher one may be the true one. Only its likeliest places were calculated, so a lower one may have been missed. Only the nearest neighbours are listed, so longer bonds may be left out.", "Spin–orbit coupling is left out, though it is strong in the 5d shell of W, so any level or spin that involves that shell is less sure.", "The remaining notes are on the crystal's structure and ground state.", "The gap in r²SCAN is typically 20 to 30% too narrow, by our tests."], "caution": "Some of these results are doubtful; see the notes after them.", "values": {"host_band_gap_eV": 6.64, "stable_charges": [6, 5, 4, 3, 2, 1, 0], "further_charges_may_be_stable": true, "transition_levels": [{"charges": "+6/+5", "above_valence_band_eV": 1.35, "below_conduction_band_eV": 5.3}, {"charges": "+5/+4", "above_valence_band_eV": 1.5, "below_conduction_band_eV": 5.14}, {"charges": "+4/+3", "above_valence_band_eV": 2.25, "below_conduction_band_eV": 4.39}, {"charges": "+3/+2", "above_valence_band_eV": 2.57, "below_conduction_band_eV": 4.07}, {"charges": "+2/+1", "above_valence_band_eV": 4.54, "below_conduction_band_eV": 2.1}, {"charges": "+1/0", "above_valence_band_eV": 5.52, "below_conduction_band_eV": 1.12}], "capture_of_a_carrier": {"charge_before": 3, "captures": "electron", "zero_phonon_line_eV": 4.07, "relaxation_energy_eV": 0.91, "mean_phonon_energy_meV": 60, "huang_rhys_factor": 15.3, "classical_barrier_to_nonradiative_capture_eV": 2.74, "emission_peak_if_radiative_eV": 3.16, "emission_width_at_300_K_eV": 0.61}}, "structure": {"cell": {"a": 3.797, "c": 18.905}, "sites": [["Y", "6c", 0, 0, 0.2415], ["O", "6c", 0, 0, 0.1213], ["F", "6c", 0, 0, 0.3696]], "relaxed_in": "r²SCAN", "starting_structure": "a measured one from the Crystallography Open Database"}, "ground_state": {"method": "r²SCAN", "program": "our DFT code", "energy_above_hull_meV_per_atom": 0, "magnetic_order": "none"}, "notes_on_the_results": {"notes": ["VASP then relaxed the perfect cell and seven of the defect's structures in HSE06, on the same lattice. The perfect cell's atoms moved by up to 0.01 Å, which gained 0.02 eV, and the defect's structures were given the same moves beforehand. The valence-band top is the perfect cell's highest level, moved by r²SCAN's step from its k-point to the true top, and the gap of 6.6 eV is HSE06's by our DFT code.", "With r²SCAN, VASP also relaxed the states that are stable or nearly so in a larger supercell, of 132 atoms whose images lie 12.8 Å apart, and corrected them likewise. That changed their energies by −0.93 eV at +6, −0.61 eV at +5, −0.36 eV at +4, −0.29 eV at +3, −0.14 eV at +2, 0.00 eV at +1 and +0.04 eV at 0. HSE06 wasn't run in that cell, and its energies at those charges are given the same changes. A still larger cell might move a level by up to as much again, either way.", "As the Fermi level rises through the gap, the defect's charge goes from +6 to +5, then +4, then +3, then +2, then +1, then 0. (+6/+5) lies 1.35 eV above the valence-band top and 5.30 eV below the conduction-band bottom. (+5/+4) lies 1.50 eV above the valence-band top and 5.14 eV below the conduction-band bottom. (+4/+3) lies 2.25 eV above the valence-band top and 4.39 eV below the conduction-band bottom. (+3/+2) lies 2.57 eV above the valence-band top and 4.07 eV below the conduction-band bottom. (+2/+1) lies 4.54 eV above the valence-band top and 2.10 eV below the conduction-band bottom. (+1/0) lies 5.52 eV above the valence-band top and 1.12 eV below the conduction-band bottom. No negative state was found to be stable in the gap.", "Counting from the valence-band top, the study from r²SCAN's energies, in the same gap, has (+6/+4) at 1.45 eV; (+4/+3) at 2.24 eV; (+3/+2) at 2.53 eV; (+2/+1) at 4.40 eV; (+1/0) at 5.47 eV.", "At a charge of +4, with two unpaired electrons and 79% of the atoms' spin on one W, it has 6 O at 2.05 to 2.10 Å and 1 F at 2.13 Å. At a charge of +3, with one unpaired electron and 81% of the atoms' spin on one W, it has 6 O at 2.17 Å and 2 F at 2.26 Å. At a charge of +5, with one unpaired electron and 78% of the atoms' spin on one W, it has 6 O at 1.98 to 2.07 Å and 1 F at 2.17 Å. At a charge of +2, it has 6 O at 2.22 Å and 2 F at 2.27 Å. At a charge of +6, it has 6 O at 1.92 Å.", "The defect's own relaxation in HSE06 gained 0.04 eV at +6, 0.04 eV at +5, 0.02 eV at +4, 0.01 eV at +3, 0.01 eV at +2, 0.01 eV at +1 and 0.01 eV at 0.", "At a charge of +3 the defect can capture an electron from the conduction-band bottom, which frees 4.07 eV. The atoms then move, by 1.4 amu^½ Å in mass-weighted distance, and give 0.91 eV to phonons, so the emission peaks at 3.16 eV. Of that relaxation, 0.49 eV is the correction for the cell's size, mostly for the ions' polarisation beyond it. The motion and its forces are only those within the cell. By the forces that set off that motion, the phonons' mean energy is 60 meV, and so the Huang–Rhys factor is 15. That makes the band 0.55 eV wide at half its height in the cold, and 0.61 eV at 300 K. The two states' parabolas cross 2.7 eV up, which is the classical barrier to capture without light. Any error in HSE06's gap passes into these energies. Stiff modes rule the phonons' mean energy, so the Huang–Rhys factor is a lower bound. This isn't the light of a transition within W's own d or f shells, which wasn't calculated. In our one test, HSE06 put the emission of C in GaN 0.6 eV too low.", "Where W has a partly filled d or f shell, its levels are less sure, since its starting structures and spins come from semilocal functionals, and a hybrid too can misplace such a shell. No run was made at a negative charge, since the search stops where PBEsol shows no level of the defect's own for more electrons, so such a state isn't ruled out. At a charge of +6 the correction for the cell's size is 7.6 eV. It takes the charge as a point, and hasn't been tested here at so high a charge, so what rests on that state is less sure than usual.", "The charge +5 is stable by only 0.07 eV, which is within this method's error, so it may not be stable at all. HSE06 often makes so wide a gap too narrow, by a few tenths of an eV or, in the widest, by over 2 eV, so levels may lie further from one edge or both than is given, and one just inside the true gap may be missed.", "The functionals r²SCAN, HSE06 and DD-RSH-CAM agree that this defect can turn positive (a donor level), but not on its charges: in r²SCAN and DD-RSH-CAM it is stable at a charge of +6, +4, +3, +2, +1 and 0; in HSE06 at +6, +5, +4, +3, +2, +1 and 0. A level counts here however deep it is, and needn't dope the crystal. Further charges may be stable in each. Of the levels that can be compared, (+4/+3) differs most: r²SCAN, HSE06 and DD-RSH-CAM put it 34%, 34% and 42% of the way up their gaps, and differ by 8% of the gap. These results aren't independent: each hybrid starts from r²SCAN's structures and spins and tries no other charge, and r²SCAN takes HSE06's band edges.", "Across a series of dopants between the atoms in this crystal, r²SCAN, HSE06 and DD-RSH-CAM mostly agree on the trend of the levels that all three give as values. Among 5 dopants, 20 pairs of those levels have the same charges and lie at least 5% of the gap apart in some functional, and all three put 18 of these pairs in the same order. That leaves out any level that one of them doesn't settle, on which they may agree less. On whether a dopant can turn positive, negative, both or neither anywhere in the gap, they agree for 5 of the 5 whose stable charges all three give."]}, "run_times": {"this_property": ["Our DFT code, r²SCAN single point (6 atoms, 108 k-points): 3 s on 4 vCPUs (AMD EPYC).", "Our DFT code, HSE06 single point with band energies (6 atoms, 64 k-points, bands at 4 k-points): 24 s on 16 vCPUs (Intel Xeon).", "Our DFT code, r²SCAN single point with band energies (6 atoms, 256 k-points, bands at 4 k-points): 3 s on 4 vCPUs (AMD EPYC).", "Our DFT code, r²SCAN DFPT Γ-point phonons, permittivity and Born charges with their ground state (6 atoms, 108 k-points, further k-points of its own for the field's response): 9 s on 4 vCPUs (AMD EPYC).", "pydefect, finite-size charge corrections, 40 runs: 2 to 3 s each on 4 vCPUs, summing to 91 s.", "Its runs, timed or not, include those on the perfect crystal, and the semilocal search for the defect's structures."]}}